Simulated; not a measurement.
{"material": "PbZr₀.₇₅Hf₀.₂₅O₃/Sr₀.₅Pb₀.₅TiO₃ on NdScO₃(001)", "family": "junctions of perovskite oxides", "design": {"substrate": "NdScO3", "face": "001", "first": "PbZr0.75Hf0.25O3", "second": "Sr0.5Pb0.5TiO3"}, "junction": "PbZr₀.₇₅Hf₀.₂₅O₃/Sr₀.₅Pb₀.₅TiO₃ on NdScO₃(001)", "structure": "perovskite", "substrate": "NdScO₃", "face": "(001)", "method": {"program": "dft", "version": "0.2.0 for most permittivities and relaxations of superlattices", "settings": "PAW at 520 eV. Each layer is relaxed in r²SCAN as a strained bulk crystal. Its band edges are those of a dielectric-dependent hybrid, which is PBE0 with its share of exact exchange set once to the inverse of the layer's electronic permittivity in r²SCAN. r²SCAN adds the shifts from a finer k-mesh and from spin–orbit coupling. The potentials at the atoms of an r²SCAN superlattice line up the two layers, whose middles are held while the interfaces relax, and the barriers are the mean of its two interfaces'."}, "check_against_measurements": {"summary": "The barrier for holes was compared with five measured junctions (Schafranek et al., 2011; Treske et al., 2015; Baniecki et al., 2017; Kim et al., 2019; Hoffmann et al., 2026), which are too few for a verdict. Two of the five are photoemission values that their authors think 0.3 and 0.4 eV too small, and two more junctions were left out since laboratories disagree. Its mean error was 0.58 eV in a value, more than the measured values' mean size of 0.34 eV, and 0.43 eV in a change between two junctions, which beats predicting no change (0.73 eV) only through one of the five. Two barriers calculated as 1.1 eV were measured as 0.16 and 0.30 eV, and one calculated as −0.54 eV as 0.15 eV. HSE06, which hadn't been chosen beforehand, did better on the same five, with 0.37 eV in a value and 0.16 eV in a change. The barrier for electrons did worse than predicting no change, with a mean error of 1.2 eV on six junctions, whose values were derived from valence offsets and gaps, or from tunnelling fits that their authors call underestimates (Kim et al., 2017 and 2019; Cho et al., 2021). Alloys and the gaps are unchecked.", "properties": {"barrier for holes": {"bar": "missed, with too few cases, an error in a change of 0.43 eV, against a bar of 0.35 and 0.73 for predicting no change, and an error in a value of 0.58 eV, against a bar of 0.17", "least_change_taken_as_resolved": "0.75 eV"}}, "failed": {"barrier for electrons": "an error in a change of 0.83 eV, against a bar of 0.13 and 0.27 for predicting no change"}}, "warnings": "An alloy is one small ordered cell, the interfaces are undoped, and the atoms don't vibrate. Whether a layer could be grown, or would relax its strain, separate or take another structure, is untested. Each bulk layer keeps a centre of inversion, so a ferroelectric is calculated unpolarised. The superlattice's free planes can polarise. In five junctions with a titanate, barring their moves in the plane changed the r²SCAN line-up by up to 0.05 eV. Relaxed in the DFT code's r²SCAN, eleven alloys' lattice constants lay from 0.1% below to 0.8% above the interpolated ones, so an alloy's strains can be out by that much. Two B cations in equal amounts are in rock-salt order, whose gap may be far from a random alloy's. The layers share an AO plane at one interface and a BO₂ plane at the other, and the barriers are the mean of the two. Those planes leave no charge even where the cations' valences differ, so any electron gas is left out.", "definitions": "The barrier for electrons is the second layer's conduction edge less the first's, and that for holes is the first's valence edge less the second's. Of the four methods, the last is the result, and the only one that the check against measurements speaks of. The substrate only sets the lattice in the plane. Strain is positive under tension, against a lattice that in an alloy is interpolated linearly between calculated ones.", "barriers_from_the_first_layer_into_the_second_eV": {"r²SCAN": {"electrons": -0.638, "holes": -0.012}, "HSE06": {"electrons": -0.342, "holes": -0.029}, "dielectric-dependent hybrid": {"electrons": -0.443, "holes": -0.091}, "that hybrid with spin–orbit coupling": {"electrons": -0.14, "holes": -0.109}}, "calculated_alignment": "straddling (type I)", "layers": [{"material": "PbZr₀.₇₅Hf₀.₂₅O₃", "is_an_ordered_model_of_an_alloy": true, "strains_along_the_cell_vectors_in_the_plane_percent": [-2.66, -2.66], "principal_strains_in_the_plane_percent": [-2.66, -2.66], "strain_along_the_growth_percent": 2.73, "mean_bonds_A": {"Zr–O": 2.091, "Hf–O": 2.077}, "mean_B_O_B_angles_degrees": {"in the plane": 153.7, "across the plane": 165.9}, "electronic_permittivity_r2scan": 5.94, "share_of_exact_exchange": 0.168, "orbitals_of_the_edges_r2scan": {"valence": {"O 2p": 0.751, "Pb 6s": 0.236, "Pb 6p": 0.009}, "conduction": {"O 2s": 0.141, "O 2p": 0.036, "Zr 4s": 0.009, "Zr 4d": 0.037, "Hf 5d": 0.011, "Pb 6p": 0.759}}, "gap_eV": {"r²SCAN": 2.521, "HSE06": 3.072, "dielectric-dependent hybrid": 3.194, "that hybrid with spin–orbit coupling": 2.882}, "structure_before_relaxing_A": {"symbols": ["O", "O", "O", "O", "O", "O", "O", "O", "O", "O", "O", "O", "Zr", "Zr", "Zr", "Hf", "Pb", "Pb", "Pb", "Pb"], "cell": [[5.683, 0.0, 0.0], [0.0, 5.683, 0.0], [0.0, 0.0, 8.390378]], "positions": [[1.278675, 1.562825, -0.209764], [4.120175, 1.278675, 0.209764], [1.562825, 4.404325, -0.209764], [4.404325, 4.120175, 0.209764], [0.284144, 0.0, 2.097595], [2.557356, 2.8415, 2.097595], [1.562825, 1.278675, 4.404953], [4.404325, 1.562825, 3.985425], [1.278675, 4.120175, 4.404953], [4.120175, 4.404325, 3.985425], [-0.284144, 0.0, 6.292784], [3.125644, 2.8415, 6.292784], [0.0, 0.0, 0.0], [2.8415, 2.8415, 0.0], [0.0, 0.0, 4.195189], [2.8415, 2.8415, 4.195189], [2.8415, 0.0, 2.097595], [0.0, 2.8415, 2.097595], [2.8415, 0.0, 6.292784], [0.0, 2.8415, 6.292784]]}, "structure_after_relaxing_A": {"symbols": ["O", "O", "O", "O", "O", "O", "O", "O", "O", "O", "O", "O", "Zr", "Zr", "Zr", "Hf", "Pb", "Pb", "Pb", "Pb"], "cell": [[5.683, 0.0, 0.0], [0.0, 5.683, 0.0], [0.043109, -0.051906, 8.481692]], "positions": [[1.145925, 1.688016, 8.289884], [3.927552, 1.087078, 0.003201], [1.798556, 4.544016, 8.478492], [4.580184, 3.943078, 0.191808], [0.202055, 0.172912, 2.120263], [2.668525, 2.646168, 2.131844], [1.747367, 1.099402, 4.434425], [4.594761, 1.715745, 4.234973], [1.131347, 3.915349, 4.24672], [3.978741, 4.531692, 4.047268], [5.524054, -0.224818, 6.361429], [3.057584, 2.984926, 6.349849], [-0.0, -0.0, 0.0], [2.8415, 2.8415, 0.0], [0.021554, -0.025953, 4.240846], [2.863054, 2.815547, 4.240846], [2.792887, 0.04741, 2.096267], [0.068289, 2.769679, 2.156757], [2.933221, -0.099316, 6.385426], [-0.025181, 2.861415, 6.324935]]}}, {"material": "Sr₀.₅Pb₀.₅TiO₃", "is_an_ordered_model_of_an_alloy": true, "strains_along_the_cell_vectors_in_the_plane_percent": [2.51, 2.51], "principal_strains_in_the_plane_percent": [2.51, 2.51], "strain_along_the_growth_percent": -1.72, "mean_bonds_A": {"Ti–O": 1.986}, "mean_B_O_B_angles_degrees": {"in the plane": 173.3, "across the plane": 170.8}, "electronic_permittivity_r2scan": 6.57, "share_of_exact_exchange": 0.152, "orbitals_of_the_edges_r2scan": {"valence": {"O 2p": 0.753, "Pb 6s": 0.242}, "conduction": {"O 2p": 0.007, "Ti 3d": 0.992}}, "gap_eV": {"r²SCAN": 1.871, "HSE06": 2.701, "dielectric-dependent hybrid": 2.66, "that hybrid with spin–orbit coupling": 2.633}, "structure_before_relaxing_A": {"symbols": ["O", "O", "O", "O", "O", "O", "O", "O", "O", "O", "O", "O", "Ti", "Ti", "Ti", "Ti", "Sr", "Pb", "Sr", "Pb"], "cell": [[5.683, 0.0, 0.0], [0.0, 5.683, 0.0], [0.0, 0.0, 7.724376]], "positions": [[1.278675, 1.562825, -0.193119], [4.120175, 1.278675, 0.193119], [1.562825, 4.404325, -0.193119], [4.404325, 4.120175, 0.193119], [0.284136, 0.0, 1.931094], [2.557364, 2.8415, 1.931094], [1.278675, 1.562825, 4.055307], [4.120175, 1.278675, 3.669069], [1.562825, 4.404325, 4.055307], [4.404325, 4.120175, 3.669069], [-0.284136, 0.0, 5.793282], [3.125636, 2.8415, 5.793282], [0.0, 0.0, 0.0], [2.8415, 2.8415, 0.0], [0.0, 0.0, 3.862188], [2.8415, 2.8415, 3.862188], [2.8415, 0.0, 1.931094], [0.0, 2.8415, 1.931094], [2.8415, 0.0, 5.793282], [0.0, 2.8415, 5.793282]]}, "structure_after_relaxing_A": {"symbols": ["O", "O", "O", "O", "O", "O", "O", "O", "O", "O", "O", "O", "Ti", "Ti", "Ti", "Ti", "Sr", "Pb", "Sr", "Pb"], "cell": [[5.683, 0.0, 0.0], [0.0, 5.683, 0.0], [0.0, 0.0, 7.705127]], "positions": [[1.436158, 1.405257, 7.587771], [4.245815, 1.404155, 0.113276], [1.437185, 4.278845, 7.591851], [4.246842, 4.277743, 0.117356], [0.165984, 0.002769, 1.926282], [2.697687, 2.838636, 1.926282], [1.436158, 1.405257, 3.969919], [4.245815, 1.404155, 3.739288], [1.437185, 4.278845, 3.965839], [4.246842, 4.277743, 3.735208], [5.517016, -0.002769, 5.778845], [2.985313, 2.844364, 5.778845], [-0.0, -0.0, 0.0], [2.8415, 2.8415, 0.0], [-0.0, -0.0, 3.852563], [2.8415, 2.8415, 3.852563], [2.821055, 0.000927, 1.926282], [-0.058293, 2.842688, 1.926282], [2.861945, -0.000927, 5.778845], [0.058293, 2.840312, 5.778845]]}}], "superlattice": {"thicknesses_A": {"PbZr₀.₇₅Hf₀.₂₅O₃": 23.3, "Sr₀.₅Pb₀.₅TiO₃": 25.0}, "atoms_held": [1, 3, 6, 8, 11, 14, 17, 20, 23, 26, 29, 31, 34, 36, 39, 42, 45, 48, 51, 53, 56, 59, 63, 66, 70, 73, 76, 79, 82, 85, 89, 92, 95, 98, 102, 105, 108, 111, 115, 118], "structure_before_relaxing_A": {"symbols": ["O", "O", "O", "O", "O", "O", "O", "O", "O", "O", "O", "O", "O", "O", "O", "O", "O", "O", "O", "O", "O", "O", "O", "O", "O", "O", "O", "O", "O", "O", "O", "O", "O", "Zr", "Zr", "Zr", "Zr", "Zr", "Zr", "Zr", "Zr", "Hf", "Hf", "Hf", "Pb", "Pb", "Pb", "Pb", "Pb", "Pb", "Pb", "Pb", "Pb", "Pb", "Pb", "O", "O", "O", "O", "O", "O", "O", "O", "O", "O", "O", "O", "O", "O", "O", "O", "O", "O", "O", "O", "O", "O", "O", "O", "O", "O", "O", "O", "O", "O", "O", "O", "O", "O", "O", "O", "O", "O", "O", "Ti", "Ti", "Ti", "Ti", "Ti", "Ti", "Ti", "Ti", "Ti", "Ti", "Ti", "Ti", "Ti", "Sr", "Sr", "Sr", "Pb", "Pb", "Pb", "Sr", "Sr", "Sr", "Sr", "Pb", "Pb", "Pb"], "cell": [[5.683, 0.0, 0.0], [0.0, 5.683, 0.0], [0.11855, -0.142742, 48.366316]], "positions": [[1.221366, 1.59718, 48.174508], [1.145925, 1.688016, 8.289884], [1.189034, 1.63611, 16.771576], [3.970661, 1.035172, 8.484893], [4.01377, 0.983266, 16.966585], [1.873997, 4.45318, 48.363116], [1.798556, 4.544016, 8.478492], [1.841665, 4.49211, 16.960184], [4.623293, 3.891172, 8.6735], [4.666402, 3.839266, 17.155192], [0.202055, 0.172912, 2.120263], [0.245164, 0.121006, 10.601955], [0.288273, 0.0691, 19.083647], [2.668525, 2.646168, 2.131844], [2.711634, 2.594262, 10.613536], [2.754743, 2.542356, 19.095228], [1.747367, 1.099402, 4.434425], [1.790476, 1.047496, 12.916117], [1.833585, 0.99559, 21.397809], [4.594761, 1.715745, 4.234973], [4.63787, 1.663839, 12.716665], [4.680979, 1.611933, 21.198357], [1.131347, 3.915349, 4.24672], [1.174456, 3.863443, 12.728412], [1.217565, 3.811537, 21.210104], [3.978741, 4.531692, 4.047268], [4.02185, 4.479786, 12.52896], [4.064959, 4.42788, 21.010652], [5.524054, 5.458182, 6.361429], [5.567163, 5.406276, 14.843121], [3.057584, 2.984926, 6.349849], [3.100693, 2.93302, 14.831541], [3.143802, 2.881114, 23.313233], [0.0, 0.0, -0.0], [0.043109, 5.631094, 8.481692], [0.086218, 5.579188, 16.963384], [2.884609, 2.789594, 8.481692], [2.927718, 2.737688, 16.963384], [0.021554, 5.657047, 4.240846], [0.064663, 5.605141, 12.722538], [0.107772, 5.553235, 21.20423], [2.863054, 2.815547, 4.240846], [2.906163, 2.763641, 12.722538], [2.949272, 2.711735, 21.20423], [2.792887, 0.04741, 2.096267], [2.835996, -0.004496, 10.577959], [2.879105, 5.626598, 19.059651], [0.068289, 2.769679, 2.156757], [0.111398, 2.717773, 10.638449], [0.154507, 2.665867, 19.120141], [2.933221, 5.583684, 6.385426], [2.97633, 5.531778, 14.867118], [5.657819, 2.861415, 6.324935], [5.700928, 2.809509, 14.806627], [0.061037, 2.757603, 23.288319], [1.554708, 1.262516, 25.133579], [1.554708, 1.262516, 32.838706], [1.554708, 1.262516, 40.543833], [4.364365, 1.261413, 25.364211], [4.364365, 1.261414, 33.069338], [4.364365, 1.261414, 40.774465], [4.245815, 1.404155, 0.113276], [1.555735, 4.136104, 25.137659], [1.555735, 4.136104, 32.842786], [1.555735, 4.136104, 40.547913], [4.365392, 4.135002, 25.368291], [4.365392, 4.135001, 33.073418], [4.365392, 4.135002, 40.778545], [4.246842, 4.277743, 0.117356], [0.284534, 5.543028, 27.177217], [0.284534, 5.543028, 34.882344], [0.284534, 5.543028, 42.587471], [2.816237, 2.695894, 27.177217], [2.816237, 2.695894, 34.882344], [2.816237, 2.695894, 42.587471], [1.554708, 1.262516, 29.220854], [1.554708, 1.262516, 36.925981], [1.554708, 1.262516, 44.631108], [4.364365, 1.261414, 28.990223], [4.364365, 1.261414, 36.69535], [4.364365, 1.261414, 44.400477], [1.555735, 4.136103, 29.216774], [1.555735, 4.136104, 36.921901], [1.555735, 4.136104, 44.627028], [4.365392, 4.135002, 28.986143], [4.365392, 4.135002, 36.69127], [4.365392, 4.135002, 44.396397], [5.635566, 5.53749, 23.324653], [5.635566, 5.53749, 31.02978], [5.635566, 5.53749, 38.734907], [5.635566, 5.53749, 46.440034], [3.103863, 2.701622, 31.02978], [3.103863, 2.701622, 38.734907], [3.103863, 2.701622, 46.440034], [0.11855, 5.540259, 25.250935], [0.11855, 5.540259, 32.956062], [0.11855, 5.540259, 40.661189], [2.96005, 2.698758, 25.250935], [2.96005, 2.698758, 32.956062], [2.96005, 2.698758, 40.661189], [2.8415, 2.8415, 0.0], [0.11855, 5.540258, 29.103498], [0.11855, 5.540258, 36.808625], [0.11855, 5.540258, 44.513752], [2.96005, 2.698758, 29.103498], [2.96005, 2.698758, 36.808625], [2.96005, 2.698758, 44.513752], [2.939605, 5.541186, 27.177217], [2.939605, 5.541186, 34.882344], [2.939605, 5.541186, 42.587471], [5.743257, 2.699946, 27.177217], [5.743257, 2.699946, 34.882344], [5.743257, 2.699946, 42.587471], [2.980495, 5.539332, 23.324653], [2.980495, 5.539332, 31.02978], [2.980495, 5.539332, 38.734907], [2.980495, 5.539332, 46.440034], [0.176843, 2.69757, 31.02978], [0.176843, 2.69757, 38.734907], [0.176843, 2.69757, 46.440034]]}, "structure_after_relaxing_A": {"symbols": ["O", "O", "O", "O", "O", "O", "O", "O", "O", "O", "O", "O", "O", "O", "O", "O", "O", "O", "O", "O", "O", "O", "O", "O", "O", "O", "O", "O", "O", "O", "O", "O", "O", "Zr", "Zr", "Zr", "Zr", "Zr", "Zr", "Zr", "Zr", "Hf", "Hf", "Hf", "Pb", "Pb", "Pb", "Pb", "Pb", "Pb", "Pb", "Pb", "Pb", "Pb", "Pb", "O", "O", "O", "O", "O", "O", "O", "O", "O", "O", "O", "O", "O", "O", "O", "O", "O", "O", "O", "O", "O", "O", "O", "O", "O", "O", "O", "O", "O", "O", "O", "O", "O", "O", "O", "O", "O", "O", "O", "Ti", "Ti", "Ti", "Ti", "Ti", "Ti", "Ti", "Ti", "Ti", "Ti", "Ti", "Ti", "Ti", "Sr", "Sr", "Sr", "Pb", "Pb", "Pb", "Sr", "Sr", "Sr", "Sr", "Pb", "Pb", "Pb"], "cell": [[5.683, 0.0, 0.0], [0.0, 5.683, 0.0], [0.11855, -0.142742, 48.366316]], "positions": [[1.438233, 1.434941, 48.284661], [1.145925, 1.688016, 8.289884], [1.190383, 1.630814, 16.773475], [3.970661, 1.035172, 8.484893], [4.01793, 0.979527, 16.976184], [1.706872, 4.201427, 48.411915], [1.798556, 4.544016, 8.478492], [1.846856, 4.489978, 16.957549], [4.623293, 3.891172, 8.6735], [4.671702, 3.83023, 17.146434], [0.195153, 0.171747, 2.176416], [0.245164, 0.121006, 10.601955], [0.297959, 0.05737, 19.082642], [2.641267, 2.684761, 2.119851], [2.711634, 2.594262, 10.613536], [2.755707, 2.544562, 19.09427], [1.749877, 1.100732, 4.438025], [1.790476, 1.047496, 12.916117], [1.868663, 0.952905, 21.396818], [4.609111, 1.729367, 4.223031], [4.63787, 1.663839, 12.716665], [4.70495, 1.617198, 21.146667], [1.116323, 3.898617, 4.245685], [1.174456, 3.863443, 12.728412], [1.24051, 3.814785, 21.241888], [3.954224, 4.558495, 4.051942], [4.02185, 4.479786, 12.52896], [4.050116, 4.434353, 21.10988], [5.526354, 5.460491, 6.370497], [5.567163, 5.406276, 14.843121], [3.057755, 2.986749, 6.342641], [3.100693, 2.93302, 14.831541], [3.145911, 2.774133, 23.293959], [0.009821, -0.072409, 0.115126], [0.043109, 5.631094, 8.481692], [0.087105, 5.570313, 16.960556], [2.884609, 2.789594, 8.481692], [2.929096, 2.732892, 16.96169], [0.026911, 5.651031, 4.269659], [0.064663, 5.605141, 12.722538], [0.108008, 5.515572, 21.196191], [2.871065, 2.811079, 4.220573], [2.906163, 2.763641, 12.722538], [2.944008, 2.683159, 21.19962], [2.836242, -0.009335, 2.078877], [2.835996, -0.004496, 10.577959], [2.876156, 5.613495, 19.086448], [0.13052, 2.733261, 2.148938], [0.111398, 2.717773, 10.638449], [0.158758, 2.640947, 19.112693], [2.92771, 5.577218, 6.386446], [2.97633, 5.531778, 14.867118], [5.659662, 2.848946, 6.325408], [5.700928, 2.809509, 14.806627], [-0.002414, 2.494998, 23.327241], [1.618004, 1.26908, 25.124232], [1.554708, 1.262516, 32.838706], [1.527738, 1.362623, 40.562999], [4.382302, 1.336132, 25.31991], [4.364365, 1.261414, 33.069338], [4.302564, 1.272684, 40.773192], [4.048427, 1.303457, 0.14521], [1.561363, 4.169618, 25.154705], [1.555735, 4.136104, 32.842786], [1.556423, 4.227435, 40.555294], [4.388798, 4.203443, 25.365078], [4.365392, 4.135001, 33.073418], [4.383885, 4.167111, 40.757889], [4.272707, 4.118963, 0.240293], [0.280453, 5.557945, 27.169434], [0.284534, 5.543028, 34.882344], [0.262423, 5.670376, 42.591867], [2.891955, 2.682434, 27.166851], [2.816237, 2.695894, 34.882344], [2.793096, 2.763208, 42.596602], [1.545858, 1.235324, 29.212456], [1.554708, 1.262516, 36.925981], [1.53831, 1.355773, 44.630512], [4.372952, 1.188752, 28.998378], [4.364365, 1.261414, 36.69535], [4.307316, 1.29684, 44.41217], [1.612095, 4.124109, 29.205704], [1.555735, 4.136104, 36.921901], [1.547247, 4.220386, 44.611214], [4.38534, 4.059223, 28.982902], [4.365392, 4.135002, 36.69127], [4.349719, 4.18353, 44.435142], [5.635948, 5.629159, 23.307513], [5.639631, 5.448538, 31.02715], [5.635566, 5.53749, 38.734907], [5.63397, 5.651407, 46.40926], [3.132844, 2.67982, 31.03075], [3.103863, 2.701622, 38.734907], [3.041692, 2.7402, 46.481938], [0.109086, 5.395607, 25.243324], [0.11855, 5.540259, 32.956062], [0.109354, 5.373935, 40.653647], [2.886771, 2.583182, 25.225025], [2.96005, 2.698758, 32.956062], [2.9877, 2.570534, 40.678293], [2.883326, 2.791101, 0.087404], [0.108911, 5.687418, 29.090279], [0.11855, 5.540258, 36.808625], [0.114169, 5.344621, 44.511272], [2.908371, 2.819318, 29.101673], [2.96005, 2.698758, 36.808625], [3.013009, 2.581991, 44.541098], [2.914882, 5.548763, 27.175738], [2.939605, 5.541186, 34.882344], [2.944332, 5.409929, 42.59091], [5.594116, 2.705194, 27.173723], [5.743257, 2.699946, 34.882344], [5.892084, 2.419093, 42.586882], [2.966917, 5.435908, 23.350988], [2.966735, 5.616772, 31.039974], [2.980495, 5.539332, 38.734907], [2.992888, 5.454631, 46.452203], [0.087545, 2.864701, 31.041631], [0.176843, 2.69757, 38.734907], [0.263421, 2.475181, 46.42386]]}}, "run_times": ["r²SCAN relaxation of a strained layer in the DFT code, 4 runs (20 atoms): 25 to 86 s each on 16 vCPUs (AMD EPYC, Intel Xeon).", "r²SCAN bands and permittivity of a strained layer in the DFT code, 2 runs (20 atoms): 80 to 554 s each on 16 vCPUs (AMD EPYC, Intel Xeon).", "r²SCAN, HSE06, dielectric-dependent hybrid and spin–orbit levels of a strained layer in the DFT code, 2 runs (20 atoms): 145 to 258 s each on 16 vCPUs (AMD EPYC, Intel Xeon).", "r²SCAN relaxation of the superlattice (120 atoms): 846 s on 16 vCPUs (Intel Xeon)."]}